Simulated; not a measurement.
{"formula": "Mg3BN3", "space_group": "P6_3/mmc", "property": "point defect", "of": {"defect": "O on N's site", "site": ["N", "2c", "1/3", "2/3", 0.25]}, "method": {"name": "HSE06 supercell at one k-point, with the atoms held where r²SCAN left them after a search in PBEsol, and corrected for its size", "program": "VASP 6.6.1, with our DFT code for the band gap and the permittivities, and pydefect 0.10.1 for the correction", "known_error": "Twenty donors' levels were 0.13 eV from measured ones on average, but the eight deeper than 0.1 eV were 0.3 off and the worst 1.2."}, "notes": ["Charges from +1 to −1 were calculated, in a supercell of 126 atoms whose images lie 10.6 Å apart. There, at one mean-value k-point, away from Γ, VASP relaxed nine defect structures with PBEsol, and then, with r²SCAN, the best at each charge that the defect held. A relaxation stops, often at its first step in the second functional, once it is predicted to gain under 4 meV more in the first or 8 meV in the second, and that gain is counted. One that runs out of steps may have up to 50 meV left. The size correction (after Kumagai and Oba) uses a static permittivity of 6.3 to 13.6 by axis. Of two sites it is on the one that is lowest at a charge of +1, by 2.00 eV in PBEsol. Its other charges were started only there, and on another site its levels may differ.", "The remaining notes are on the crystal's structure and ground state.", "The gap in r²SCAN is typically 20 to 30% too narrow, by our tests."], "caution": "Some of these results are doubtful; see the notes after them.", "structure": {"cell": {"a": 3.535, "c": 16.006}, "sites": [["Mg", "2b", 0, 0, 0.25], ["Mg", "4f", "1/3", "2/3", 0.1227], ["B", "2a", 0, 0, 0], ["N", "2c", "1/3", "2/3", 0.25], ["N", "4e", 0, 0, 0.0837]], "relaxed_in": "r²SCAN", "starting_structure": "a measured one from the Crystallography Open Database"}, "values": {"stable_charges": null, "transition_levels": null}, "ground_state": {"method": "r²SCAN", "program": "our DFT code", "energy_above_hull_meV_per_atom": 16, "magnetic_order": "none"}, "notes_on_the_results": {"notes": ["VASP then ran HSE06 on two of the defect's structures and on the perfect cell, with the atoms held. Those are the states that were stable in r²SCAN or might become so, and the hybrid hasn't tested any other charge. The valence-band top is the perfect cell's highest level, moved by r²SCAN's step from its k-point to the true top, and the gap of 2.5 eV is HSE06's by our DFT code.", "Its levels in HSE06 aren't settled, since not every run finished soundly.", "Counting from the valence-band top, the study from r²SCAN's energies, in the same gap, has (+1/0) shallow, about 0.071 eV from the conduction-band bottom by a hydrogen-like model.", "These further numbers aren't settled. HSE06 has only a state at a charge of +1, and so no level.", "The remaining notes are on the crystal's structure and ground state.", "Only estimates put some other structures of this formula higher, so one may still be lower. They rest partly on a stored DFT result in our DFT code's r²SCAN+rVV10, shifted by a fit to the scale of our DFT code's r²SCAN, and partly on a structure that a learned potential relaxed, and DFT didn't."]}, "run_times": {"this_property": ["Our DFT code, r²SCAN single point (14 atoms, 98 k-points): 6 s on 4 vCPUs (AMD EPYC).", "Our DFT code, HSE06 single point (14 atoms, 98 k-points): 17 s on 16 vCPUs (AMD EPYC).", "Our DFT code, r²SCAN single point with band energies (14 atoms, 128 k-points, bands at 4 k-points): 8 s on 4 vCPUs (AMD EPYC).", "Our DFT code, r²SCAN DFPT Γ-point phonons, permittivity and Born charges with their ground state (14 atoms, 128 k-points, further k-points of its own for the field's response): 18 s on 16 vCPUs (AMD EPYC).", "pydefect, finite-size charge corrections, 10 runs: 2 to 4 s each on 4 vCPUs (AMD EPYC), summing to 31 s.", "Its runs, timed or not, include those on the perfect crystal, and the semilocal search for the defect's structures."]}}